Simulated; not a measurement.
{"formula": "Rb3V2F7", "space_group": "I4/mmm", "property": "relaxed structure and formation energy", "method": {"name": "r²SCAN+U (U = 1 eV on V)", "program": "dft", "known_error": "On oxides and halides with a U in our tests, it missed measured formation enthalpies by 0.03 eV per atom and volumes by 1% on average. Its competing phases and elements may have used any of our builds. Put on one zero, their energies agreed within 0.13 meV per atom in nine of ten, but about one magnetic run in fifty ended in another state."}, "notes": ["A learned potential took the relaxation's first steps, and DFT finished it. No distortion of lower symmetry was looked for, except any that an order of spins or orbitals brings, so the crystal may be unstable against one.", "The hull is built from a list of measured and predicted phases of these elements, in the same method. Most of those were relaxed by a learned potential and then loosely by DFT, which in a few left the potential's cell as it was.", "The energies of the metals with a U, and of O₂, F₂ and Cl₂, each have a shift that is fitted to measured formation enthalpies.", "In our tests on fluorides of Cr and Co, the method favoured the metal's higher valence by about 0.2 eV per metal atom, which bears on the energy above the hull.", "A label such as Rb1 counts that element's sites, in the structure's order.", "The formation energy is relative to bcc Rb, V's fitted energy and F₂'s fitted energy.", "Our list of phases has no other structure of this formula, so none was compared.", "Its gap is called direct or indirect in the zone of the magnetic cell, which is twice as large as the crystal's primitive cell and folds its bands.", "In our tests on five chlorides and bromides, the gap in r²SCAN with a U was up to 1.5 eV too narrow. We have tested no fluoride, whose gap may be several eV too narrow.", "r²SCAN+U can choose the wrong magnetic order, or give one to a crystal that really has none."], "values": {"formation_energy_eV_per_atom": -3.051, "energy_above_hull_meV_per_atom": 0, "band_gap_eV": 2.66, "gap_is_direct": true, "least_direct_gap_eV": 2.66, "density_g_per_cm3": 4.2, "volume_Å3_per_atom": 16.18, "magnetic_order": "antiferromagnetic", "kind_of_order_is_decided_in_this_method": true, "net_moment_μB_per_formula_unit": 0.0, "dimensions_of_bonding": 3, "is_polar": false, "nearest_neighbours_Å": {"V–F": 2.08, "Rb–F": 2.8}, "neighbours": {"Rb1": "12 F at 2.96 Å [RbF₁₂ cuboctahedron]", "Rb2": "9 F (1 at 2.80, 4 at 2.90 and 4 at 2.96 Å)", "V": "6 F (1 at 2.08, 4 at 2.09 and 1 at 2.11 Å) [VF₆ octahedron]", "F1": "2 V at 2.11 Å (180° apart) and 4 Rb at 2.96 Å", "F2": "1 V at 2.08 Å and 5 Rb (1 at 2.80 and 4 at 2.96 Å)", "F3": "2 V at 2.09 Å (179° apart) and 4 Rb (2 at 2.90 and 2 at 2.96 Å)"}, "shortest_distances_of_other_pairs_Å": {"Rb–V": 3.57}, "lowest_mixture_of_other_formulas": [{"formula": "Rb4V3F10", "space_group": "I4/mmm", "share_of_atoms": 0.708, "formation_energy_eV_per_atom": -3.058, "structure_is_from": "Alexandria"}, {"formula": "Rb2VF4", "space_group": "I4/mmm", "share_of_atoms": 0.292, "formation_energy_eV_per_atom": -3.034, "structure_is_by_analogy": true}], "energy_above_that_mixture_meV_per_atom": 0}, "structure": {"cell": {"a": 4.183, "c": 22.191}, "sites": [["Rb", "2a", 0, 0, 0], ["Rb", "4e", 0, 0, 0.1853], ["V", "4e", 0, 0, 0.4051], ["F", "2b", 0, 0, 0.5], ["F", "4e", 0, 0, 0.3115], ["F", "8g", 0, 0.5, 0.0944]], "relaxed_in": "r²SCAN+U (U = 1 eV on V)", "before_relaxation": {"source": "a calculated one from the Alexandria database", "space_group": "I4/mmm", "cell": {"a": 4.266, "c": 22.574}, "sites": [["Rb", "2a", 0, 0, 0], ["Rb", "4e", 0, 0, 0.1857], ["V", "4e", 0, 0, 0.4048], ["F", "2b", 0, 0, 0.5], ["F", "4e", 0, 0, 0.3109], ["F", "8g", 0, 0.5, 0.0947]]}}, "notes_on_the_results": {"notes": ["Through its 6 F, V shares corners with 5 V (V–F–V 179 to 180°). That count leaves out Rb.", "The relaxed crystal is itself among the listed phases, one from Alexandria.", "Occupations of the d shells' natural orbitals, out of 1 for each spin, with U = 1 eV on V: V, majority 1.00 × 3, 0.11 × 2 and minority 0.10, 0.09, 0.04 × 3."]}, "run_times": {"relaxation_and_ground_state": ["The learned potential PET-OMat, first guess at the structure, which DFT may not use (12 atoms): 8 s on 4 vCPUs (AMD EPYC).", "r²SCAN+U single point, 10 runs (spin-polarised): from 4 s (12 atoms, 49 k-points, light settings) to 28 s (24 atoms, 32 k-points, light settings) on 4 vCPUs, summing to 2.0 min.", "r²SCAN+U single point, 3 runs (24 atoms, spin-polarised): from 8 s (36 k-points, light settings) to 14 s (100 k-points) on 16 vCPUs (Intel Xeon), summing to 31 s.", "r²SCAN+U relaxation (12 atoms, 49 k-points, spin-polarised, 5 steps): 30 s on 4 vCPUs (AMD EPYC).", "r²SCAN+U single point (12 atoms, 49 k-points, light settings): 12 s on 4 vCPUs (Intel Xeon).", "r²SCAN+U single point with band energies, 2 runs (24 atoms, 100 k-points, spin-polarised): 12 s (bands at 25 k-points) and 22 s (bands at 48 k-points) on 16 vCPUs.", "Together these used 29 vCPU-minutes."]}}